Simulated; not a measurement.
{"material": "amorphous Ta₆₀Ba₄₀ oxide", "nominal_atomic_percent": {"Ba": 13.79, "O": 65.52, "Ta": 20.69}, "how_its_cells_were_made": "The learned potential PET-MAD-S 1.6 cooled 6 melts of about 97 atoms (starting temperature 4300 to 4500 K) at 94 to 99 K/ps, with its pressure corrected to DFT's, to 45% of their starting temperature, and then to 300 K in a few ps. VASP, in r²SCAN+rVV10 without spin, then relaxed each glass's atoms and volume at 0 K. Springs kept the hot anions from pairing. So fast a quench leaves more disorder than a real glass has, and the composition may really crystallise or unmix.", "cells": 6, "density": {"method": "The volume that VASP's r²SCAN+rVV10 gave after the learned potential's quench.", "known_error": "It was 4% from the measured density (root mean square) in 45 oxide glasses and dense films.", "g_per_cm3": 6.72}, "thermal_conductivity": {"method": "Calculated by the harmonic theory of Allen and Feldman, in r²SCAN+rVV10 without spin, by our plane-wave PAW DFT code. That relaxed each cell's atoms again at its volume, to 0.003 eV/Å, and found its force constants by perturbation theory, at 500 eV and Γ. They were interpolated to 4×4×4 wavevectors, with the long-ranged forces of the Born charges. A mode's diffusivity sums its couplings to the others by the heat flux, and we gave that sum's delta function a Gaussian's standard deviation of 0.92 to 0.97 meV, which is four spacings of the lower half of the modes. The modes have Bose–Einstein statistics, and the structure is frozen at every temperature. Anharmonicity, the long free paths of sound waves, any electrons' heat and a film's interfaces are left out.", "known_error": "It usually reads low, and it failed its check on films. For about 55 bulk oxide glasses at room temperature, it gave a median 0.8 of the measured value, and 0.65 to 1.1 for eight in ten. About a quarter of those were measured as diffusivities, which we multiplied by our own heat capacities. For 19 oxide and nitride films the median was 0.8 too, but that range was 0.5 to 1.6, and it predicted the changes between one laboratory's films no better than assuming none. In–Zn and In–Ga–Zn oxides read 0.45 to 0.75, and no oxide of Hf or Zr could be checked. Other temperatures are nearly unchecked, and the cold values can be much lower still, as Si₃N₄'s was at 100 K.", "numerical_tests": "In tests on three to fourteen oxide cells each, other k-points, a higher cutoff or HSE06 moved the value at 300 K by under 2%. Twice the atoms moved Al₂O₃'s by 2%, and SiO₂'s by −1 ± 8%. VASP's force constants, with our own sum, agreed within 3% in two cells.", "cautions": ["Some of these results are doubtful; see the notes after them."], "at_300_k_w_per_m_k": 0.47, "its_standard_error_over_the_cells": 0.01, "by_cell_at_300_k_w_per_m_k": {"1": 0.463, "2": 0.472, "3": 0.515, "4": 0.453, "5": 0.457, "6": 0.458}, "thermal_diffusivity_at_300_k_mm2_per_s": 0.242, "by_temperature_w_per_m_k": {"100 K": 0.288, "150 K": 0.357, "200 K": 0.406, "250 K": 0.443, "300 K": 0.47, "400 K": 0.505, "500 K": 0.525, "600 K": 0.538}, "notes_on_the_results": {"cautions": ["In cells 3 and 6, some interpolated modes away from Γ are imaginary, and are left out."]}}, "minimum_thermal_conductivity": {"method": "Cahill and Pohl's formula, for comparison, with the speeds of sound from Voigt's averages of VASP's r²SCAN+rVV10 elastic constants. For those a learned potential proposed how the ions follow a strain.", "known_error": "For about 75 oxides and nitrides, the value at 300 K was a median 1.0 times the measured one, and 0.7 to 1.6 for eight in ten. Such cells' Young's moduli average about a fifth under the measured ones, so the speeds are probably a tenth low.", "longitudinal_and_transverse_speeds_km_per_s": [3.54, 1.81], "at_300_k_w_per_m_k": 0.58, "at_high_temperature_w_per_m_k": 0.61}, "thermodynamics": {"method": "Our harmonic sums over the same r²SCAN+rVV10 modes of our DFT code, at constant volume.", "known_error": "They weren't checked against measurements. They leave out anharmonicity, expansion, the glass transition and the configurational entropy.", "heat_capacity_j_per_g_k": {"100 K": 0.147, "150 K": 0.199, "200 K": 0.238, "250 K": 0.267, "300 K": 0.289, "400 K": 0.317, "500 K": 0.334, "600 K": 0.345}, "vibrational_entropy_at_300_k_j_per_k_and_mole_of_atoms": 24.4, "zero_point_energy_mev_per_atom": 63.2}, "vibrations": {"method": "Our sums over the same harmonic r²SCAN+rVV10 modes and Allen–Feldman diffusivities of our DFT code, with the cells pooled. A participation ratio is 1 where all atoms share a mode's energy equally.", "known_error": "They weren't checked against measurements. In four cells of various glasses, VASP's wavenumbers agreed within about 5 cm⁻¹ (root mean square). So small a cell describes the lowest band poorly, and overstates a localised mode's participation ratio.", "columns": ["per cent of the modes", "their mean diffusivity in mm²/s", "per cent of the conductivity at 300 K", "their mean participation ratio at Γ", "per cent of the infrared intensity at Γ, by the Born charges of every cell"], "by_wavenumber_per_cm": {"0 to 50": [5.2, 0.524, 14.4, 0.22, 0.3], "50 to 100": [13.0, 0.353, 24.2, 0.25, 1.4], "100 to 150": [11.5, 0.255, 15.2, 0.3, 2.9], "150 to 200": [8.6, 0.162, 7.0, 0.34, 2.6], "200 to 250": [7.9, 0.166, 6.3, 0.32, 4.2], "250 to 300": [6.8, 0.197, 6.2, 0.29, 7.2], "300 to 350": [6.6, 0.202, 5.8, 0.27, 8.4], "350 to 400": [5.8, 0.2, 4.8, 0.26, 6.6], "400 to 450": [5.2, 0.166, 3.3, 0.2, 5.7], "450 to 500": [3.5, 0.135, 1.6, 0.14, 6.9], "500 to 550": [3.3, 0.169, 1.8, 0.12, 7.9], "550 to 600": [3.2, 0.169, 1.6, 0.12, 8.2], "600 to 650": [3.6, 0.202, 1.9, 0.15, 9.4], "650 to 700": [4.0, 0.204, 1.9, 0.16, 10.1], "700 to 750": [3.0, 0.274, 1.7, 0.18, 10.2], "750 to 800": [2.4, 0.283, 1.3, 0.17, 3.8], "800 to 850": [2.8, 0.123, 0.6, 0.12, 2.2], "850 to 900": [2.8, 0.07, 0.3, 0.09, 1.8], "900 to 950": [0.9, 0.024, 0.0, 0.07, 0.4]}}, "dielectric_response": {"method": "Perturbation theory in r²SCAN+rVV10 by our DFT code, on a shifted 2×2×2 mesh, with the ions' part from the harmonic modes at Γ. One soft mode can dominate that part in a cell, so these are medians over every cell.", "known_error": "These weren't themselves checked against measurements. In 356 oxide cells both constants were a median 2% above those of a method in VASP, whose static constant erred by about 25% against measured oxides. That one was 1.6 to 1.8 times too high for five of nine films with much La or Zr, and only 0.4 to 0.6 of the four highest measured constants, those of Nb₂O₅, SrTa₂O₆, LaLuO₃ and a bismuth borate.", "electronic_dielectric_constant": 3.57, "static_dielectric_constant": 14.7, "mean_born_charges_e": {"Ba": 2.84, "O": -2.19, "Ta": 5.05}}, "run_times": ["r²SCAN+rVV10 relaxation, perturbation theory with a field and Allen–Feldman sums in our DFT code, 6 runs (96 to 98 atoms): 562 to 724 s each on 16 vCPUs (AMD EPYC)."]}